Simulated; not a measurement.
{"formula": "Cu6Au5Ge", "space_group": "Immm", "property": "optical response and colour of a metal", "method": {"name": "r²SCAN", "program": "dft", "known_error": "In our tests on 21 metals, its reflectance near 633 nm missed the measured one by 4 percentage points in the median, but by 19 to 28 in copper, TiN and AuAl₂, and in an earlier test by 38 in VN."}, "notes": ["The spectrum is that of independent particles, without local fields or spin–orbit coupling. The free electrons' damping isn't calculated, but taken as 0.1 eV. The transitions between bands are smeared by 0.1 eV, and their lifetimes, which would smooth peaks and dips, are left out.", "A reflectance is a flat surface's at normal incidence, and the colour is that of its mirror reflection in daylight. They and ε are means over polarisations. The film is free-standing and has that mean ε, and the sunlight is AM1.5G. The sphere is far smaller than the wavelength, and a value for a range is a mean over photon energy.", "r²SCAN puts the filled d bands of Cu and Au too high, so any transitions from them begin too low, in a true metal by some tenths of an eV.", "The lowest plasmon is taken as the first energy at which ε₁ rises through zero with an ε₂ under 2, or under 5 if that zero is sharp."], "values": {"unscreened_plasma_energy_of_free_electrons_eV": 6.38, "least_unscreened_plasma_energy_over_polarisations_eV": 5.62, "polarisation_of_plasmon_and_onset": "along a", "lowest_plasmon_eV": null, "interband_onset_eV": null, "reflectance_percent": {"450 nm": 58, "550 nm": 67, "633 nm": 76, "650 nm": 77}, "permittivity_at_633_nm": {"ε1": -14, "ε2": 10}, "interband_ε2": {"0.5 eV": 137, "0.75 eV": 69, "1 eV": 35, "1.25 eV": 22, "1.5 eV": 15, "2 eV": 9.6, "3 eV": 7.4, "5 eV": 5.9}, "plasmonic_quality_−ε1/ε2_at_633_nm": 1.4, "colour_CIELAB": {"L*": 86, "a*": 2, "b*": 9, "C*": 9}, "sunlight_absorbed_by_an_opaque_piece_percent": 23, "daylight_through_a_10_nm_film_percent": 35, "width_of_hyperbolic_range_eV": 0.0, "absorption_of_a_small_sphere_in_water_um2_per_um3": {"400 to 700 nm": 24, "700 to 1350 nm": 2.3}, "mean_interband_ε2_from_800_to_2500_nm": 48}, "structure": {"cell": {"a": 4.363, "b": 6.048, "c": 13.078}, "sites": [["Cu", "4g", 0, 0.2787, 0], ["Cu", "8l", 0, 0.234, 0.3412], ["Au", "2b", 0, 0.5, 0.5], ["Au", "4i", 0, 0, 0.1615], ["Au", "4j", 0.5, 0, 0.3181], ["Ge", "2c", 0.5, 0.5, 0]], "relaxed_in": "r²SCAN", "starting_structure": "a calculated one from the Alexandria database"}, "ground_state": {"method": "r²SCAN", "program": "dft", "energy_above_hull_meV_per_atom": 34, "magnetic_order": "none"}, "notes_on_the_results": {"notes": ["The free electrons' plasma energy is 6.38 eV (6.9 along a, 6.6 along b and 5.6 along c). The plasmon is given for light polarised along a, where the crystal conducts best. That polarisation's ε₁ first rises through zero at 6.28 eV, but with an ε₂ of 4.3 that is too damped to count as a plasmon. With such a loss a zero counts only if its width is under a fifth of its energy, and this one's width is more than that energy. That polarisation has no plasmon up to 23 eV.", "For light polarised along a, the ε₂ of the transitions between bands is already over 1 at 0.3 eV, the lowest energy that is looked at, so no onset is given.", "At 633 nm, depending on the polarisation, it reflects 74% along a, 73% along b and 79% along c, a contrast of 6 points.", "The absorption of a small sphere of it in water has no strong, clear peak between 0.5 and 5 eV, but rises to 76 μm² per μm³ by 5 eV. The sphere's plasmon needs ε₁ near −3.5 and a small ε₂.", "From 6.29 eV to 7.18 eV, ε₁ is negative for one polarisation and positive for another. But to count as hyperbolic it has to be larger in size than ε₂ in both, and no such range is 0.05 eV wide. Within that stretch it comes nearest at 6.64 eV, where ε is 0.18 + 4.4i along a, −0.37 + 4.6i along b and −0.28 + 4.5i along c."]}, "run_times": {"this_property": ["r²SCAN single point with independent-particle optics (12 atoms, 360 k-points, 180-point k-mesh for the optics, 168 bands, k·p interpolation between the k-points): 4.1 min on 4 vCPUs (Intel Xeon)."]}}